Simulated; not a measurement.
{"material": "amorphous Pr₀.₉Sc₀.₁O₁.₅ on monolayer MoS₂", "family": "amorphous insulators on monolayer channels", "design": {"channel": "MoS2", "host": "Pr", "guest": "Sc", "share": 0.1, "nitrogen": 0}, "what": "one periodic stack of partly crystallised Pr₀.₉Sc₀.₁O₁.₅ and monolayer MoS₂, with two interfaces", "formula": "Mo12Pr36Sc4H8O64S24", "method": "A stack is periodic, with one perfect trigonal prismatic sheet of 12 formula units between the two faces of a film of the insulator. The film was melted and quenched alone by the learned potential PET-MAD, with every mass set to 25 u, and four hydrogens on each face, which extra anions balance (two H₂O in an oxide). Restraints kept it within 21 Å, the anions apart, and each hydrogen on an anion near its face. That potential, with D3's dispersion, laid the sheet on the film and set the stack's height. Then r²SCAN+rVV10 relaxed its atoms for up to about eight steps at Γ, and r²SCAN at one other k-point lined up the sheet and the film's middle by the potentials at their atoms. The insulator's edges are medians over 6 cells of the glass alone, which PET-MAD quenched and r²SCAN relaxed. They are from PBE0 with 1/ε∞ of exact exchange, in one snapshot of PET-MAD's zero-point and 300 K vibrations. The sheet is cut from the 2H crystal, as r²SCAN+rVV10 relaxes that. Its edges are the free sheet's in HSE06, each moved as spin–orbit coupling moves r²SCAN's. The code is our DFT code, but for the crystal, the spin–orbit shifts and the glass's ε∞, which are VASP's.", "check_against_measurements": {"summary": "This method failed its check, against 20 barriers for holes by photoemission on MoS₂ and WS₂ of one or more layers. A change of insulator was 1.31 eV off (root mean square), where 0.5 was allowed and predicting no change gives 1.28. The values were 1.0 eV off, and the worst, one each of TiO₂ and ZnO, 2.5 eV. Three changes of channel on silica were 0.95 eV off, against 0.57. Six conduction edges by internal photoemission were from 0.4 eV too low to 1.4 eV too high. These figures are from before hydrogen was tethered to the anions in the melt. The channel's gap, which the barrier for electrons subtracts, is unchecked, as are the density, the permittivity and the bonds.", "properties": {}}, "known_limit": "Where our DFT code holds a lanthanide's 4f shell in the core, it uses pslibrary's PAW files with an added f projector. That projector was set by agreement with VASP, so a repeat in VASP isn't wholly independent.", "caveats": ["The barriers rest on the dipoles of the film's faces, which the potential and the assumed amount of hydrogen set, and the standard errors leave that out. The potential feels no long-range field, and nothing keeps a film unpolarised. So a stack's barriers are for the film's middle, between faces whose own can differ by 2 eV. An insulator that is grown on a sheet may meet it quite differently, and its screening of the sheet's gap isn't included.", "A stack has a gap if r²SCAN gives it over 0.3 eV at its one k-point. The others are averaged in, and the mean is unsound if they are the majority.", "The learned potential treated Pr as La. DFT has Pr with its 4f shell in the core, so the edges leave out any 4f levels.", "By our own rule, a cell is partly crystallised if its cations' strongest Bragg peak is over half a perfect crystal's. Glassy ones have 0.15 to 0.4 of it, and some lie between.", "The hybrid's gaps of these glasses can miss those of real films by about 2 eV either way. Silica's is 9.9 eV against a measured 8.9 (Afanas'ev and Stesmans, 2000).", "The quick quench leaves defects in some films, such as molecules of water, or silicon with under four anions."], "this_stack": {"electron_barrier_ev": 3.705, "hole_barrier_ev": -0.833, "r2scan_gap_at_one_k_point_ev": 0.179}, "mean_of_all_stacks": {"electron_barrier_ev": 3.476, "hole_barrier_ev": -0.607, "percent_with_a_gap": 75.0}, "partly_crystallised": true, "strongest_bragg_peak_of_the_cations": 0.623, "closest_pair_across_without_hydrogen": {"atoms": "S–O", "angstrom": 2.79}, "hydrogens_on_no_anion": 0, "oxygens_with_two_or_more_hydrogens": 0, "quench_ps": 15.3, "structure_from_learned_potential": {"lattice_angstrom": [[11.0, 0.0, 0.0], [-5.5, 9.526, 0.0], [0.0, 0.0, 23.825]], "sites_fractional": [["Mo", 0.1788, 0.6724, 0.051], ["S", 0.8454, 0.3378, 0.9859], ["S", 0.8464, 0.3366, 0.1161], ["Mo", 0.3447, 0.0024, 0.0517], ["S", 0.0122, 0.6707, 0.986], ["S", 0.0125, 0.6702, 0.1174], ["Mo", 0.1789, 0.1693, 0.051], ["S", 0.8464, 0.8349, 0.988], ["S", 0.8448, 0.8372, 0.1156], ["Mo", 0.3474, 0.5041, 0.0502], ["S", 0.0122, 0.1698, 0.9849], ["S", 0.0122, 0.1727, 0.1152], ["Mo", 0.5119, 0.836, 0.0514], ["S", 0.1808, 0.506, 0.9854], ["S", 0.1797, 0.5051, 0.1138], ["Mo", 0.5108, 0.3356, 0.0511], ["S", 0.1791, 0.0018, 0.9866], ["S", 0.1786, 0.0039, 0.1171], ["Mo", 0.6758, 0.6677, 0.0515], ["S", 0.3456, 0.3357, 0.9853], ["S", 0.3449, 0.3372, 0.1163], ["Mo", 0.8455, 0.005, 0.051], ["S", 0.5132, 0.6711, 0.9851], ["S", 0.5108, 0.6695, 0.1167], ["Mo", 0.6783, 0.1694, 0.0508], ["S", 0.3469, 0.8373, 0.9865], ["S", 0.3461, 0.837, 0.1168], ["Mo", 0.8466, 0.5044, 0.0514], ["S", 0.5101, 0.169, 0.9862], ["S", 0.5125, 0.1702, 0.116], ["Mo", 0.0147, 0.8363, 0.052], ["S", 0.6782, 0.5027, 0.9863], ["S", 0.6778, 0.5016, 0.1162], ["Mo", 0.0122, 0.3373, 0.0498], ["S", 0.6778, 0.0022, 0.9854], ["S", 0.6791, 0.0034, 0.1164], ["O", 0.3756, 0.1553, 0.2423], ["Pr", 0.9988, 0.9304, 0.506], ["O", 0.4343, 0.3709, 0.3167], ["Pr", 0.7166, 0.2633, 0.6169], ["O", 0.3528, 0.0872, 0.6288], ["O", 0.916, 0.7098, 0.6785], ["O", 0.7428, 0.119, 0.3858], ["O", 0.6851, 0.4237, 0.7681], ["O", 0.4057, 0.7843, 0.7487], ["Pr", 0.6797, 0.9014, 0.5984], ["O", 0.585, 0.3839, 0.6323], ["O", 0.202, 0.2156, 0.7133], ["O", 0.1997, 0.4769, 0.745], ["O", 0.2051, 0.893, 0.7121], ["Sc", 0.329, 0.6068, 0.5607], ["O", 0.8657, 0.8662, 0.5869], ["O", 0.5388, 0.7894, 0.3968], ["O", 0.7528, 0.9682, 0.287], ["Pr", 0.6122, 0.3287, 0.2823], ["O", 0.8191, 0.3439, 0.4593], ["Pr", 0.5351, 0.61, 0.3337], ["O", 0.891, 0.9008, 0.7748], ["Pr", 0.8826, 0.8338, 0.2525], ["Pr", 0.034, 0.2547, 0.551], ["Pr", 0.2634, 0.6242, 0.8207], ["O", 0.4909, 0.4977, 0.7462], ["Pr", 0.4486, 0.2667, 0.7191], ["O", 0.6613, 0.5949, 0.2465], ["Pr", 0.7544, 0.6211, 0.6016], ["Pr", 0.3257, 0.9081, 0.5518], ["O", 0.2721, 0.8607, 0.8563], ["Pr", 0.5368, 0.4404, 0.8514], ["Pr", 0.5551, 0.9697, 0.3265], ["O", 0.0141, 0.0641, 0.234], ["Pr", 0.8048, 0.9039, 0.8643], ["O", 0.7876, 0.6333, 0.5007], ["O", 0.1449, 0.102, 0.3564], ["O", 0.3037, 0.4928, 0.4912], ["O", 0.6327, 0.1303, 0.2412], ["O", 0.9522, 0.2144, 0.7654], ["Pr", 0.081, 0.9879, 0.6492], ["O", 0.8017, 0.7827, 0.3457], ["Pr", 0.7563, 0.011, 0.7325], ["O", 0.3829, 0.2151, 0.818], ["O", 0.5287, 0.5063, 0.4195], ["O", 0.5186, 0.0985, 0.7464], ["O", 0.3284, 0.7604, 0.6315], ["Pr", 0.6039, 0.6927, 0.4787], ["Pr", 0.7376, 0.6545, 0.7463], ["O", 0.5001, 0.8227, 0.5273], ["O", 0.5235, 0.6194, 0.584], ["Sc", 0.405, 0.9259, 0.6935], ["O", 0.3426, 0.4695, 0.8523], ["O", 0.5569, 0.1961, 0.5333], ["O", 0.0967, 0.8317, 0.5745], ["Pr", 0.2208, 0.2328, 0.2726], ["Pr", 0.2803, 0.0067, 0.3872], ["Pr", 0.8759, 0.392, 0.7862], ["O", 0.7413, 0.4399, 0.364], ["O", 0.0087, 0.7288, 0.2889], ["O", 0.6763, 0.9944, 0.8273], ["O", 0.0063, 0.2569, 0.3399], ["O", 0.0436, 0.1773, 0.4637], ["O", 0.3992, 0.9458, 0.4543], ["Pr", 0.8972, 0.0287, 0.3796], ["O", 0.7103, 0.6766, 0.8457], ["Pr", 0.1722, 0.2664, 0.81], ["O", 0.8775, 0.3786, 0.288], ["O", 0.7878, 0.9211, 0.4718], ["Pr", 0.0915, 0.8572, 0.7915], ["O", 0.3064, 0.8186, 0.3387], ["Pr", 0.5896, 0.3313, 0.4363], ["O", 0.0657, 0.027, 0.8634], ["Pr", 0.8859, 0.1905, 0.2466], ["O", 0.0401, 0.6309, 0.7819], ["O", 0.1449, 0.3989, 0.2352], ["O", 0.2006, 0.6643, 0.5203], ["Pr", 0.9144, 0.6706, 0.3744], ["O", 0.6082, 0.0236, 0.6563], ["O", 0.6589, 0.7812, 0.6876], ["Pr", 0.4084, 0.6057, 0.6889], ["O", 0.5159, 0.1585, 0.3574], ["O", 0.2979, 0.5415, 0.3491], ["Pr", 0.3971, 0.2619, 0.5643], ["O", 0.1487, 0.1313, 0.5681], ["Pr", 0.0672, 0.6281, 0.6613], ["O", 0.0481, 0.5439, 0.389], ["O", 0.8897, 0.5029, 0.5882], ["O", 0.1923, 0.446, 0.6174], ["O", 0.9217, 0.3842, 0.6866], ["O", 0.0794, 0.8215, 0.4423], ["Pr", 0.6512, 0.0619, 0.4757], ["O", 0.9385, 0.1202, 0.6511], ["Pr", 0.249, 0.3329, 0.4142], ["O", 0.0505, 0.4065, 0.8563], ["Sc", 0.0633, 0.303, 0.6914], ["Pr", 0.5097, 0.0711, 0.8367], ["O", 0.7885, 0.1384, 0.5566], ["Pr", 0.305, 0.7016, 0.4242], ["Pr", 0.1286, 0.578, 0.2955], ["Sc", 0.8805, 0.3376, 0.3748], ["O", 0.6868, 0.3031, 0.8673], ["Pr", 0.9678, 0.5725, 0.4987], ["O", 0.3462, 0.2063, 0.4582], ["H", 0.5787, 0.0877, 0.2079], ["H", 0.3533, 0.0835, 0.2147], ["H", 0.1716, 0.4262, 0.1966], ["H", 0.6127, 0.5712, 0.211], ["H", 0.7252, 0.3025, 0.9037], ["H", 0.0444, 0.4022, 0.8965], ["H", 0.118, 0.0449, 0.8978], ["H", 0.247, 0.8537, 0.8956]]}, "structure_after_r2scan": {"lattice_angstrom": [[11.0, 0.0, 0.0], [-5.5, 9.526, 0.0], [0.0, 0.0, 23.825]], "sites_fractional": [["Mo", 0.2257, 0.7025, 0.0493], ["S", 0.8906, 0.368, 0.9844], ["S", 0.8937, 0.3684, 0.1153], ["Mo", 0.3918, 0.0349, 0.0511], ["S", 0.0583, 0.7017, 0.984], ["S", 0.0591, 0.701, 0.1154], ["Mo", 0.2253, 0.2024, 0.0494], ["S", 0.8922, 0.868, 0.9852], ["S", 0.8919, 0.8681, 0.1161], ["Mo", 0.3929, 0.5356, 0.0478], ["S", 0.059, 0.2014, 0.9833], ["S", 0.0601, 0.2031, 0.1154], ["Mo", 0.56, 0.8683, 0.0504], ["S", 0.2262, 0.5368, 0.9825], ["S", 0.2273, 0.5359, 0.1133], ["Mo", 0.558, 0.368, 0.05], ["S", 0.2262, 0.0344, 0.9849], ["S", 0.2235, 0.0354, 0.1157], ["Mo", 0.7248, 0.7008, 0.0498], ["S", 0.3927, 0.3678, 0.9831], ["S", 0.3915, 0.3702, 0.1148], ["Mo", 0.8943, 0.0364, 0.0505], ["S", 0.5608, 0.7039, 0.9833], ["S", 0.5577, 0.6996, 0.1151], ["Mo", 0.7254, 0.2015, 0.0502], ["S", 0.3947, 0.8703, 0.9849], ["S", 0.3922, 0.8673, 0.116], ["Mo", 0.8918, 0.5349, 0.0498], ["S", 0.5563, 0.1993, 0.9854], ["S", 0.5593, 0.2029, 0.1158], ["Mo", 0.0587, 0.8679, 0.0501], ["S", 0.7246, 0.5342, 0.984], ["S", 0.7253, 0.5344, 0.1155], ["Mo", 0.0597, 0.3684, 0.0484], ["S", 0.7265, 0.0351, 0.9847], ["S", 0.7275, 0.0358, 0.1161], ["O", 0.3714, 0.1976, 0.2256], ["Pr", 0.9773, 0.9085, 0.5096], ["O", 0.4028, 0.3486, 0.3246], ["Pr", 0.6959, 0.2491, 0.6188], ["O", 0.3517, 0.0676, 0.6302], ["O", 0.898, 0.6959, 0.6822], ["O", 0.7269, 0.1141, 0.387], ["O", 0.6681, 0.4143, 0.7699], ["O", 0.387, 0.7738, 0.7464], ["Pr", 0.6648, 0.891, 0.5973], ["O", 0.5604, 0.3726, 0.6329], ["O", 0.1904, 0.2056, 0.7126], ["O", 0.1836, 0.4636, 0.7444], ["O", 0.1905, 0.885, 0.7125], ["Sc", 0.3144, 0.5991, 0.5605], ["O", 0.8524, 0.8565, 0.5922], ["O", 0.5279, 0.781, 0.3978], ["O", 0.7456, 0.9594, 0.2915], ["Pr", 0.5883, 0.3135, 0.285], ["O", 0.7925, 0.3341, 0.4604], ["Pr", 0.5249, 0.5974, 0.3388], ["O", 0.8833, 0.8928, 0.7732], ["Pr", 0.8888, 0.8492, 0.2661], ["Pr", 0.0136, 0.2305, 0.5551], ["Pr", 0.2459, 0.6167, 0.8178], ["O", 0.4719, 0.4858, 0.7511], ["Pr", 0.4342, 0.257, 0.7189], ["O", 0.6589, 0.5964, 0.2534], ["Pr", 0.7377, 0.6105, 0.6032], ["Pr", 0.3079, 0.894, 0.5497], ["O", 0.2674, 0.8542, 0.8563], ["Pr", 0.5254, 0.4328, 0.8472], ["Pr", 0.5366, 0.9559, 0.3318], ["O", 0.9977, 0.067, 0.2191], ["Pr", 0.8024, 0.9011, 0.8609], ["O", 0.7835, 0.6433, 0.5039], ["O", 0.0775, 0.0229, 0.3343], ["O", 0.308, 0.5052, 0.4866], ["O", 0.6104, 0.1156, 0.2438], ["O", 0.9372, 0.2024, 0.7654], ["Pr", 0.0585, 0.9704, 0.6522], ["O", 0.7817, 0.7726, 0.3564], ["Pr", 0.7377, 0.0002, 0.7312], ["O", 0.3674, 0.1996, 0.819], ["O", 0.5193, 0.4913, 0.4232], ["O", 0.5136, 0.0947, 0.7423], ["O", 0.314, 0.7485, 0.6297], ["Pr", 0.5887, 0.6833, 0.4807], ["Pr", 0.7224, 0.6487, 0.7472], ["O", 0.4808, 0.8159, 0.5276], ["O", 0.5133, 0.6163, 0.5826], ["Sc", 0.3894, 0.9202, 0.6893], ["O", 0.3308, 0.4653, 0.8561], ["O", 0.5322, 0.1775, 0.531], ["O", 0.0751, 0.8049, 0.5795], ["Pr", 0.1901, 0.2247, 0.2767], ["Pr", 0.2488, 0.9859, 0.3857], ["Pr", 0.8659, 0.3844, 0.7847], ["O", 0.7222, 0.4244, 0.365], ["O", 0.9939, 0.712, 0.292], ["O", 0.6605, 0.9787, 0.8275], ["O", 0.0045, 0.2444, 0.3375], ["O", 0.0322, 0.1686, 0.4627], ["O", 0.3869, 0.9387, 0.4507], ["Pr", 0.8771, 0.0185, 0.3862], ["O", 0.7062, 0.671, 0.848], ["Pr", 0.1637, 0.2622, 0.8072], ["O", 0.8593, 0.3675, 0.2916], ["O", 0.7714, 0.9192, 0.4797], ["Pr", 0.0804, 0.8473, 0.7922], ["O", 0.2881, 0.8061, 0.3383], ["Pr", 0.5581, 0.302, 0.4341], ["O", 0.0613, 0.0271, 0.8626], ["Pr", 0.8651, 0.1794, 0.2511], ["O", 0.0295, 0.6205, 0.7896], ["O", 0.1222, 0.3925, 0.2341], ["O", 0.1811, 0.6491, 0.5209], ["Pr", 0.8954, 0.6564, 0.3765], ["O", 0.5967, 0.0112, 0.6564], ["O", 0.642, 0.767, 0.6881], ["Pr", 0.3931, 0.5982, 0.6891], ["O", 0.4865, 0.1393, 0.3536], ["O", 0.2857, 0.5338, 0.3506], ["Pr", 0.3793, 0.2412, 0.5665], ["O", 0.1326, 0.1074, 0.5693], ["Pr", 0.0518, 0.6217, 0.6542], ["O", 0.0319, 0.5295, 0.3936], ["O", 0.8658, 0.4872, 0.5886], ["O", 0.1775, 0.4326, 0.615], ["O", 0.9041, 0.3712, 0.6862], ["O", 0.065, 0.8052, 0.4441], ["Pr", 0.6349, 0.0515, 0.478], ["O", 0.923, 0.1077, 0.6515], ["Pr", 0.2409, 0.3364, 0.4173], ["O", 0.0376, 0.3908, 0.8553], ["Sc", 0.0453, 0.2916, 0.6917], ["Pr", 0.4965, 0.0623, 0.8322], ["O", 0.7734, 0.1335, 0.5586], ["Pr", 0.2895, 0.6934, 0.4267], ["Pr", 0.1133, 0.5672, 0.3005], ["Sc", 0.8582, 0.3306, 0.3784], ["O", 0.6807, 0.2864, 0.8665], ["Pr", 0.9464, 0.56, 0.4999], ["O", 0.3141, 0.182, 0.4536], ["H", 0.5502, 0.069, 0.2123], ["H", 0.3446, 0.1102, 0.207], ["H", 0.1573, 0.4216, 0.1966], ["H", 0.6145, 0.5769, 0.217], ["H", 0.7324, 0.284, 0.8987], ["H", 0.045, 0.3932, 0.8955], ["H", 0.1314, 0.0522, 0.8914], ["H", 0.2388, 0.8476, 0.895]]}, "definitions": "The barrier for holes is the channel's valence edge less the insulator's, and that for electrons is the insulator's conduction edge less the channel's. By our own rule, the glass's valence edge passes over one filled level for every 20 anions, which in oxides usually puts it 0.2 to 0.7 eV under the highest, and with nitrogen can put it further. Its conduction edge passes over up to as many empty levels that are spread over fewer than ten atoms.", "run_times": ["r²SCAN and HSE06 on the channel in our DFT code, 2 runs (3 to 12 atoms): 8 to 30 s each on 16 vCPUs (AMD EPYC, Intel Xeon).", "melt, quench and vibrations of the glass with PET-MAD, 6 runs (95 atoms): 1,530 to 3,794 s each on 4 vCPUs (AMD EPYC).", "r²SCAN relaxation of the glass in our DFT code, 6 runs (95 atoms): 206 to 412 s each on 16 vCPUs (AMD EPYC).", "levels of the glass in our DFT code, once with HSE06 and twice with dielectric-dependent PBE0, 6 runs (95 atoms): 290 to 715 s each on 16 vCPUs (AMD EPYC, Intel Xeon).", "melt and quench of the film with PET-MAD, 16 runs (112 atoms): 1,298 to 3,862 s each on 4 vCPUs (AMD EPYC, Intel Xeon).", "relaxation of the sheet on the film with PET-MAD and D3, 16 runs (148 atoms): 189 to 588 s each on 4 vCPUs (AMD EPYC, Intel Xeon).", "r²SCAN+rVV10 relaxation of the stack in our DFT code, 16 runs (148 atoms): 79 to 340 s each on 16 vCPUs (AMD EPYC, Intel Xeon)."]}